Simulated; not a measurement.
{"formula": "BaBi2Mo4O16", "space_group": "C2/c", "property": "phonon spectrum", "method": {"name": "harmonic phonons by finite displacements in r²SCAN", "program": "The DFT code for the forces and phonopy 4.13 for the interpolation, with our own scripts for the force constants and sums", "known_error": "In our tests of r²SCAN on insulators without moments, the highest optical frequency at Γ, without any longitudinal shift, was typically 1.3% from the measured one (91 crystals) and the entropy at 298 K 1.2% (62), with nine in ten within about 6 and 4%, but one soft polar mode was 30% too low."}, "notes": ["The force constants are from frozen waves at 6 distinct wavevectors, on a superlattice that is at least 10 Å across.", "The LO–TO splitting is from Born charges and ε∞ found by perturbation theory with r²SCAN.", "The sums over the modes are given whether or not the crystal survives to each temperature, and leave out anharmonicity and thermal expansion.", "An instability between the calculated wavevectors could be missed, as could a weak one to a uniform strain.", "The Debye temperature is that of a Debye spectrum with the same mean frequency, and can lie far from the usual one, which rests on the sound waves.", "The dispersion's lines are in the reciprocal axes of the conventional cell, and run from Γ up to the wave that doubles the primitive cell. A point with * is interpolated, which is least sure for the lowest branches, and can make a real mode imaginary. At ζ = 0 the longitudinal modes have their shift for that direction. Only the lowest and the highest modes are listed, and … stands for the rest.", "Wavevectors q are in the reciprocal axes of the conventional cell. After ≡ comes the shortest equivalent one.", "The vibrations are calculated without spin–orbit coupling, which can shift them with such heavy atoms.", "The remaining notes are on the crystal's structure and ground state.", "With spin–orbit coupling a gap in r²SCAN is usually too narrow, so it needn't be nearer the real one than the gap without."], "caution": "The crystal's structure or ground state is in some doubt; see the notes after the results.", "structure": {"cell": {"a": 5.324, "b": 12.87, "c": 19.54, "beta": 91.58}, "sites": [["Ba", "4e", 0, 0.0291, 0.25], ["Bi", "8f", 0.0023, 0.1489, 0.4615], ["Mo", "8f", 0.003, 0.2609, 0.8483], ["Mo", "8f", 0.0185, 0.4415, 0.0915], ["O", "8f", 0.1173, 0.4178, 0.3317], ["O", "8f", 0.1197, 0.1419, 0.8232], ["O", "8f", 0.1501, 0.3279, 0.049], ["O", "8f", 0.1645, 0.246, 0.5715], ["O", "8f", 0.2082, 0.307, 0.713], ["O", "8f", 0.2366, 0.149, 0.1368], ["O", "8f", 0.2351, 0.4856, 0.4641], ["O", "8f", 0.2455, 0.4578, 0.6063]], "relaxed_in": "r²SCAN", "starting_structure": "a calculated one from the Materials Project"}, "values": {"has_imaginary_modes": false, "highest_frequency_cm-1": 975, "optical_frequencies_at_gamma_cm-1": [27, 28, 41, 45, 46, 54, 56, 57, 60, 61, 65, 66, 74, 80, 81, 82, 83, 87, 93, 93, 94, 101, 104, 107, 107, 109, 109, 114, 117, 119, 122, 122, 124, 127, 129, 131, 133, 139, 140, 143, 144, 146, 148, 160, 165, 176, 178, 179, 184, 195, 200, 208, 210, 210, 216, 218, 219, 225, 231, 233, 240, 242, 255, 258, 260, 275, 279, 285, 285, 287, 293, 293, 298, 306, 308, 314, 314, 325, 334, 335, 337, 349, 355, 356, 364, 364, 366, 367, 368, 373, 376, 385, 387, 388, 390, 392, 393, 400, 402, 403, 408, 429, 433, 668, 669, 670, 677, 686, 687, 689, 690, 718, 720, 736, 746, 748, 776, 779, 781, 815, 846, 847, 848, 897, 897, 904, 904, 942, 943, 944, 945, 946, 972, 972, 975], "frequencies_at_zone_boundary_cm-1": {"q = (0, 0, 1/2)": [17, 17, 17, 17, 26, 26, 51, 51, 53, 53, 60, 60, 62, 62, 74, 74, 79, 79, 86, 86, 91, 91, 94, 94, 101, 101, 109, 109, 112, 112, 117, 117, 119, 119, 122, 122, 132, 132, 135, 135, 139, 139, 147, 147, 152, 152, 162, 162, 175, 175, 183, 183, 198, 198, 209, 209, 212, 212, 218, 218, 228, 228, 236, 236, 249, 249, 262, 262, 277, 277, 286, 286, 291, 291, 296, 296, 309, 309, 314, 314, 329, 329, 337, 337, 355, 355, 362, 362, 365, 365, 368, 368, 374, 374, 387, 387, 390, 390, 395, 395, 400, 400, 406, 406, 431, 431, 669, 669, 677, 677, 687, 687, 690, 690, 719, 719, 746, 746, 776, 776, 780, 780, 846, 846, 847, 847, 897, 897, 904, 904, 943, 943, 946, 946, 972, 972, 975, 975], "q = (1, 0, 0) ≡ (0, 1, 0)": [42, 45, 46, 48, 50, 50, 51, 54, 56, 58, 62, 65, 71, 73, 75, 81, 85, 86, 90, 93, 94, 97, 99, 99, 103, 103, 105, 107, 107, 109, 111, 112, 119, 120, 120, 125, 132, 132, 133, 134, 138, 139, 140, 146, 150, 153, 154, 159, 164, 172, 176, 179, 179, 185, 188, 194, 202, 205, 212, 216, 216, 218, 237, 238, 243, 252, 264, 272, 285, 286, 287, 290, 292, 294, 296, 297, 316, 318, 322, 327, 333, 335, 344, 348, 352, 354, 357, 358, 368, 369, 370, 373, 379, 380, 385, 386, 391, 391, 393, 401, 402, 406, 407, 408, 414, 419, 668, 673, 676, 680, 702, 703, 706, 718, 719, 725, 735, 749, 766, 786, 797, 814, 820, 833, 839, 850, 896, 896, 934, 936, 943, 944, 946, 949, 952, 953, 964, 966], "q = (1, 0, 1/2) ≡ (0, 1, 1/2)": [43, 43, 47, 47, 51, 51, 53, 53, 55, 55, 63, 63, 73, 73, 78, 78, 86, 86, 90, 90, 97, 97, 100, 100, 102, 102, 104, 104, 110, 110, 111, 111, 118, 118, 123, 123, 132, 132, 136, 136, 137, 137, 144, 144, 147, 147, 156, 156, 170, 170, 178, 178, 181, 181, 190, 190, 205, 205, 213, 213, 218, 218, 236, 236, 246, 246, 275, 275, 281, 281, 286, 286, 294, 294, 297, 297, 320, 320, 323, 323, 333, 333, 348, 348, 351, 351, 358, 358, 368, 368, 372, 372, 379, 379, 386, 386, 392, 392, 395, 395, 406, 406, 407, 407, 417, 417, 670, 670, 678, 678, 702, 702, 713, 713, 720, 720, 743, 743, 775, 775, 806, 806, 826, 826, 846, 846, 896, 896, 935, 935, 942, 942, 950, 950, 951, 951, 965, 965], "q = (1/2, 1/2, 1/2)": [49, 49, 51, 53, 54, 55, 58, 62, 67, 68, 70, 71, 76, 76, 79, 83, 83, 83, 84, 86, 94, 96, 101, 101, 105, 105, 106, 111, 111, 114, 115, 115, 121, 121, 128, 129, 131, 131, 135, 138, 140, 145, 151, 163, 163, 166, 170, 174, 182, 183, 185, 187, 192, 192, 194, 197, 203, 206, 212, 216, 220, 220, 230, 231, 235, 251, 257, 261, 269, 279, 281, 284, 291, 295, 300, 303, 311, 315, 319, 323, 324, 327, 331, 344, 348, 354, 355, 358, 362, 368, 368, 373, 378, 378, 380, 386, 387, 390, 391, 393, 396, 398, 403, 409, 415, 425, 663, 666, 675, 680, 694, 702, 705, 711, 740, 744, 762, 762, 769, 775, 799, 809, 821, 824, 834, 840, 899, 900, 911, 912, 941, 942, 947, 948, 952, 954, 959, 960], "q = (1/2, 1/2, 0)": [49, 50, 52, 53, 53, 55, 56, 62, 67, 68, 70, 72, 76, 76, 80, 81, 82, 84, 85, 86, 91, 97, 99, 102, 104, 106, 107, 109, 111, 113, 115, 117, 119, 124, 127, 130, 131, 132, 133, 138, 140, 144, 151, 162, 163, 167, 171, 173, 182, 183, 185, 189, 190, 192, 194, 198, 205, 205, 212, 215, 220, 220, 227, 235, 240, 240, 261, 265, 269, 272, 281, 290, 290, 293, 302, 304, 310, 315, 320, 323, 323, 326, 339, 342, 346, 352, 354, 360, 362, 368, 368, 370, 377, 380, 380, 387, 388, 389, 391, 395, 396, 399, 403, 411, 411, 425, 663, 667, 675, 680, 694, 702, 705, 711, 742, 743, 758, 765, 768, 775, 799, 810, 821, 824, 833, 840, 899, 899, 911, 912, 941, 942, 946, 950, 951, 955, 959, 960]}, "dispersion_cm-1": {"(ζ, 0, 0)": {"ζ = 0": [0, 0, 0, 27, 28, 41, 45, 46, 54, 56, 57, 60, 61, 65, 66, 74, 80, "…", 946, 956, 972, 972, 975], "ζ = 1/2*": [42, 45, 51, 54, 55, 56, 59, 63, 67, 67, 71, 72, 73, 77, 77, "…", 949, 952, 955, 960, 960], "ζ = 1": [42, 45, 46, 48, 50, 50, 51, 54, 56, 58, 62, 65, 71, 73, 75, 81, "…", 949, 952, 953, 964, 966]}, "(0, ζ, 0)": {"ζ = 0": [0, 0, 0, 27, 28, 42, 45, 46, 54, 57, 60, 61, 65, 66, 68, 74, 80, "…", 946, 950, 972, 973, 975], "ζ = 1/2*": [26, 27, 31, 39, 41, 46, 49, 54, 57, 57, 61, 62, 70, 70, 72, "…", 949, 949, 963, 968, 970], "ζ = 1": [42, 45, 46, 48, 50, 50, 51, 54, 56, 58, 62, 65, 71, 73, 75, 81, "…", 949, 952, 953, 964, 966]}, "(0, 0, ζ)": {"ζ = 0": [0, 0, 0, 27, 28, 41, 45, 46, 54, 56, 58, 60, 61, 65, 68, 74, 81, "…", 946, 972, 972, 975, 975], "ζ = 1/4*": [9, 9, 14, 24, 25, 37, 47, 48, 54, 57, 57, 60, 61, 64, 71, "…", 946, 972, 972, 975, 975], "ζ = 1/2": [17, 17, 17, 17, 26, 26, 51, 51, 53, 53, 59, 59, 62, 62, 74, 74, 79, 79, 86, 86, 91, 91, 94, 94, 101, 101, 109, 109, 112, 112, "…", 904, 904, 943, 943, 946, 946, 972, 972, 975, 975]}}, "density_of_states": {"bin_width_cm-1": 50, "percent_of_modes": [3, 14, 14, 8, 8, 7, 7, 12, 4, 0, 0, 0, 0, 4, 4, 3, 4, 1, 5, 3]}, "mean_frequency_cm-1": 352, "mean_frequency_by_element_cm-1": {"Ba": 84, "Bi": 87, "Mo": 280, "O": 420}, "debye_temperature_of_the_mean_frequency_K": 676, "widest_gap_cm-1": 228, "branch_groups": [{"branches": 106, "range_cm-1": [0, 434], "kinetic_energy_percent": {"O": 65, "Mo": 18, "Bi": 11}}, {"branches": 20, "range_cm-1": [662, 854], "kinetic_energy_percent": {"O": 82, "Mo": 18}}, {"branches": 12, "range_cm-1": [896, 975], "kinetic_energy_percent": {"O": 87, "Mo": 13}}], "zero_point_energy_meV_per_atom": 65.5, "vibrational_free_energy_meV_per_atom": {"50 K": 65, "100 K": 62, "200 K": 49, "298 K": 28, "600 K": -73, "1000 K": -262}, "vibrational_entropy_J_per_K_mol_atoms": {"50 K": 2.9, "100 K": 8.1, "200 K": 17.2, "298 K": 24.2, "600 K": 39.0, "1000 K": 51.1}, "isochoric_heat_capacity_J_per_K_mol_atoms": {"50 K": 5.1, "100 K": 10.2, "200 K": 16.0, "298 K": 19.1, "600 K": 22.9, "1000 K": 24.1}, "isochoric_specific_heat_at_298_K_J_per_g_K": 0.367, "mean_on_site_force_constant_N_per_m": {"Ba": 72, "Bi": 140, "Mo": 890, "O": 236}, "rms_displacement_along_one_axis_at_298_K_Å": {"Ba": 0.117, "Bi": 0.102, "Mo": 0.094, "O": 0.119}, "rms_displacement_along_one_axis_at_0_K_Å": {"Ba": 0.042, "Bi": 0.035, "Mo": 0.037, "O": 0.064}, "rms_displacement_by_axis_at_298_K_Å": {"Ba": {"a": 0.129, "b": 0.1, "c": 0.12}, "Bi": {"a": 0.098, "b": 0.104, "c": 0.104}, "Mo": {"a": 0.09, "b": 0.094, "c": 0.099}, "O": {"a": 0.118, "b": 0.117, "c": 0.121}}}, "ground_state": {"method": "r²SCAN", "program": "dft", "energy_above_hull_meV_per_atom": 0, "magnetic_order": "none"}, "notes_on_the_results": {"notes": ["The optical frequencies at Γ are without the shift of the longitudinal modes, which takes none above the highest.", "The zone's boundary is listed only where a wave doubles the cell. The softest mode there has 38% of its kinetic energy on Bi, 32% on Mo and 21% on O, and moves the atoms mostly along a.", "The remaining notes are on the crystal's structure and ground state.", "The ground state's band edges weren't searched for again with spin–orbit coupling, so its gap with that may be too wide.", "Without spin–orbit coupling, a wide gap in r²SCAN of an oxide of Bi is typically within about 10% of the measured edge of absorption."]}, "run_times": {"this_property": ["r²SCAN single point, 314 runs: from 36 s (46 atoms, 64 k-points) to 6.7 min (92 atoms, 32 k-points) on 16 vCPUs, summing to 13 h.", "r²SCAN DFPT permittivity and Born charges with their ground state (46 atoms, 24 k-points, further k-points of its own for the field's response): 1.9 min on 16 vCPUs (Intel Xeon).", "phonopy, phonon spectrum and thermal properties from given force constants (46 atoms): 71 s on 4 vCPUs (Intel Xeon).", "phonopy, phonon density of states from given force constants (46 atoms): 20 s on 4 vCPUs (Intel Xeon).", "phonopy, phonon dispersion from given force constants (46 atoms): 3 s on 4 vCPUs (Intel Xeon).", "Together these used 207 vCPU-hours."]}}